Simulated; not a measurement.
{"formula": "CdF2", "space_group": "Fm-3m", "property": "the electronic and static permittivities, Born charges and optical vibrations at Γ", "method": {"name": "the dielectric response, starting from the crystal as relaxed in RPBE", "program": "our DFT code", "run_in": "RPBE", "as_run": ["Our DFT code calculated the response to a field and the vibrations at Γ by perturbation theory in RPBE, for the relaxed crystal."], "by_quantity": ["birefringence: RPBE, of the electrons alone, at long wavelengths; in size", "refractive index: RPBE, of the electrons alone, at long wavelengths"], "in_general": "Perturbation theory gives the electronic permittivity and, except in most magnets, the Born charges. Where it can't take the ground state's functional, another stands in. Harmonic vibrations give the ions' part. Against measurements, r²SCAN's electronic permittivity was typically 5% off (HSE06's 2%), at worst 31% high or 66% low, and the top frequency 3%. Across 120 crystals, r²SCAN's static permittivity was typically 4% off below 20, and 21% above. Our DFT code gives the electrons' response and force constants. A repeat uses VASP. Our own scripts take slopes where runs give only forces or Berry phases, impose symmetry and sum rules, find the modes, and apply Gonze and Lee's formulas."}, "notes": ["Our DFT code calculated the response to a field and the vibrations at Γ by perturbation theory in RPBE, for the relaxed crystal."], "values": {"electronic_permittivity": 2.81, "static_permittivity": 11.7, "refractive_index": 1.677, "birefringence": 0, "lowest_optical_vibration_at_Γ_in_cm⁻¹": 168, "highest_vibration_at_Γ_without_the_longitudinal_shift_in_cm⁻¹": 268, "highest_vibration_at_Γ_with_the_longitudinal_shift_in_cm⁻¹": 342}, "structure": {"cell": {"a": 5.574}, "sites": [["Cd", "4a", 0, 0, 0], ["F", "8c", 0.25, 0.25, 0.25]], "relaxed_in": "RPBE", "starting_structure": "a measured one from the Crystallography Open Database"}, "notes_on_the_results": {"notes": ["Electronic permittivity ε∞, with the ions held: 2.81. Well below the gap and above the vibrations, the mean gives a refractive index of 1.677.", "Born charges in e, as means over directions: Cd +2.50, F −1.25.", "Static permittivity, with the ions free and the cell held: 11.7. The ions' part comes from the vibration at 168 cm⁻¹, whose kinetic energy is 75% F and 25% Cd.", "Optical vibrations at Γ, without the longitudinal shift, in cm⁻¹: 168* (×3), 268 (×3). Those marked * are infrared-active. The lowest one's kinetic energy is 75% F and 25% Cd, and the highest one's 100% F. With the field that a long polar wave brings, the highest frequency in any direction is 342 cm⁻¹, and that vibration's kinetic energy is 75% F and 25% Cd."]}, "run_times": {"this_calculation": ["Our DFT code, RPBE DFPT Γ-point phonons, permittivity and Born charges with their ground state (3 atoms, 6×6×6 k-mesh, 6×6×6 k-mesh for the field's response in a reduced basis): 15 s on 4 vCPUs (Intel Xeon)."]}}